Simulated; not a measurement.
{"formula": "Ca5Pt4Au", "space_group": "P4/mmm", "property": "surface energy and work function", "of": {"face": "(1 0 0)", "terminations": ["5 Ca, with Pt4Au at 1.75 Å beneath it as cut", "Pt4Au, with 5 Ca at 1.75 Å beneath it as cut"]}, "method": {"name": "r²SCAN on a slab", "program": "dft", "known_error": "In our r²SCAN tests, work functions were 0.2 eV too low on average and up to 0.7 (37 faces of 16 crystals), and five elements' mean surface energies within 21% of measurement; compounds' are untested."}, "notes": ["The surface stress is rough: in our test on one face of a metal, it went from 0.8 to 1.9 N/m with the mesh and the thickness.", "The slab's two sides differ, so its energy and stress are their means, and any pair of numbers is in the order of the terminations.", "The slab is bare and stoichiometric. A learned potential (PET-OMat) chose its cut and starting positions, from which r²SCAN relaxed it, with its middle held. A reconstruction may have been missed, and no other thickness was tried.", "The values leave out spin–orbit coupling."], "values": {"mean_surface_energy_J_per_m2": 1.55, "work_function_eV": [3.1, 5.0], "mean_tensile_surface_stress_averaged_over_directions_N_per_m": -0.4, "outer_atoms_move_out_from_slab_middle_A": [{"Ca": -0.07}, {"Pt": {"least": -0.51, "greatest": -0.09}, "Au": -0.2}]}, "structure": {"cell": {"a": 3.497, "c": 17.476}, "sites": [["Ca", "1a", 0, 0, 0], ["Ca", "2g", 0, 0, 0.1946], ["Ca", "2g", 0, 0, 0.3897], ["Pt", "2h", 0.5, 0.5, 0.0979], ["Pt", "2h", 0.5, 0.5, 0.2944], ["Au", "1d", 0.5, 0.5, 0.5]], "relaxed_in": "r²SCAN", "starting_structure": "a calculated one from the Alexandria database", "slab": {"atoms": 30, "thickness_A": 10.5, "surface_cell": {"a": 3.5, "b": 17.48, "gamma": 90.0}}}, "ground_state": {"method": "r²SCAN", "program": "dft", "energy_above_hull_meV_per_atom": 34, "magnetic_order": "none"}, "notes_on_the_results": {"notes": ["The cut breaks 26.2 Ca–Pt (2.98 to 3.03 Å), 8.2 Ca–Ca (3.50 Å), 6.5 Ca–Au (3.14 Å), 6.5 Pt–Pt (3.50 Å) and 1.6 Au–Au (3.50 Å) bonds per nm², for the two new faces together.", "Another cut of this face gives 1.48 J/m², as the mean of its two sides."]}, "run_times": {"this_property": ["The learned potential PET-OMat, first guess at the structure, which DFT may not use (10 atoms): 9 s on 4 vCPUs (Intel Xeon).", "The learned potential PET-OMat, screening and relaxations of candidate slabs, 4 runs (at most 112 atoms): from 27 s (1 face) to 4.9 min (15 faces) on 16 vCPUs, summing to 6.6 min.", "r²SCAN relaxation in a fixed cell, 5 runs (cell with vacuum): from 21 s (10 atoms, 121 k-points, 4 steps) to 2.4 min (30 atoms, 33 k-points, 5 steps) on 16 vCPUs (Intel Xeon), summing to 6.4 min.", "r²SCAN single point, 8 runs: from 16 s (10 atoms, 1,024 k-points) to 4.2 min (30 atoms, 64 k-points, cell with vacuum) on 16 vCPUs (Intel Xeon), summing to 12 min.", "r²SCAN single point (10 atoms, 256 k-points, cell with vacuum): 87 s on 4 vCPUs (Intel Xeon).", "Together these used 6.9 vCPU-hours.", "These runs were for 5 cuts of its faces together."]}}